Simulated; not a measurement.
{"formula": "Zn3BeS4", "space_group": "I-42m", "property": "band gap under pressure", "method": {"name": "r²SCAN, from cells of slightly less and more volume with the shape and atoms relaxed, at 0 K", "program": "dft", "known_error": "In our tests of r²SCAN on nine mostly stiff crystals without moments, the gap's dE/d ln V was on average 1.0 eV from the measured one and its dE/dP 7 meV per GPa, though a soft crystal's error per GPa can be many times that."}, "notes": ["The remaining notes are on the crystal's structure and ground state.", "The gap in r²SCAN is typically 20 to 30% too narrow, by our tests."], "values": {"gap_slope_with_pressure_meV_per_GPa": 62.2, "gap_slope_with_log_volume_eV": -5.16, "least_direct_gap_slope_with_log_volume_eV": -5.16, "hydrostatic_bulk_modulus_GPa": 83.0}, "structure": {"cell": {"a": 5.262, "c": 10.485}, "sites": [["Zn", "2a", 0, 0, 0], ["Zn", "4d", 0, 0.5, 0.25], ["Be", "2b", 0, 0, 0.5], ["S", "8i", 0.2328, 0.2328, 0.3821]], "relaxed_in": "r²SCAN", "starting_structure": "a calculated one from the Alexandria database"}, "ground_state": {"method": "r²SCAN", "program": "dft", "energy_above_hull_meV_per_atom": 12, "band_gap_eV": 3.37, "magnetic_order": "none"}, "notes_on_the_results": {"notes": ["With 2% less and more volume (steps of 0.02 in ln V), and the shape and atoms relaxed, the pressure changes by +1.73 and −1.59 GPa, which is a bulk modulus of 83.0 GPa. Each 1% of volume changes a by 0.33% and c by 0.33%.", "The r²SCAN gap changes by +104 meV when squeezed and by −103 meV when stretched, so dE/d ln V is −5.16 eV and dE/dP is 62.2 meV per GPa.", "The gap stays direct, so the least direct gap has nearly the same slope."]}, "run_times": {"this_property": ["r²SCAN relaxation in a fixed cell, 5 runs (8 atoms, 245 k-points): from 9 s (2 steps) to 16 s (3 steps) on 4 vCPUs (AMD EPYC), summing to 56 s.", "r²SCAN single point with band energies, 3 runs (8 atoms, 75 k-points, bands at 40 k-points): 5 to 6 s each on 4 vCPUs (AMD EPYC), summing to 17 s.", "Together these used 4.9 vCPU-minutes."]}}